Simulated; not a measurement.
{"formula": "La3NpO7", "space_group": "P-1", "property": "Mössbauer parameters", "of": {"nucleus": "237Np"}, "method": {"name": "r²SCAN", "program": "dft", "known_error": "In our tests its isomer shifts missed 6 measured ones by 6 mm/s on average, of a range of 92."}, "notes": ["The parameters are for atoms at rest. They are calculated with harder PAW data than usual. Velocities are for the γ ray of 59.54 keV. They are calculated without the U, on the structure and in the magnetic order that r²SCAN+U gave. The coupling is eQVzz, for the ground level's tabulated quadrupole moment Q of +3886 mb (Stone, IAEA, INDC(NDS)-0833, 2021). A site's number counts its element's sites in the structure's order.", "The isomer shift is against NpAl₂, from the density at the nucleus by a straight line that is fitted to the measured shifts of 6 sites. So few sites, of which only one is in a metal, make the known error itself unsure. The one of Np(VI) was missed by 16 mm/s when it was left out of the fit. We haven't compared this nucleus's calculated couplings with measured ones.", "Spin–orbit coupling is left out, which can move the gradients at and beside Np. In our tests it moved some heavy elements' by next to nothing, and Bi's in Bi₂Se₃ by over half.", "The gradients are those of the magnetic state, whose order, uneven filling of the orbitals or slight distortion can give a site a gradient or an asymmetry that the structure's symmetry forbids.", "The remaining notes are on the crystal's structure and ground state.", "The ground state's moments on neptunium are the spins alone, without the orbital moments that spin–orbit coupling brings. The real moments on neptunium, and their order, may be quite different, or they may vanish.", "With spin–orbit coupling a gap in r²SCAN+U is usually too narrow, so it needn't be nearer the real one than the gap without.", "r²SCAN+U can choose the wrong magnetic order, or give one to a crystal that really has none."], "caution": "The crystal's structure or ground state is in some doubt; see the notes after the results.", "structure": {"cell": {"a": 6.822, "b": 6.842, "c": 8.103, "alpha": 89.66, "beta": 73, "gamma": 81.48}, "sites": [["La", "2i", 0.0018, 0.538, 0.2511], ["La", "2i", 0.4668, 0.2691, 0.3776], ["La", "2i", 0.4941, 0.2529, 0.8854], ["Np", "1a", 0, 0, 0], ["Np", "1b", 0, 0, 0.5], ["O", "2i", 0.0629, 0.279, 0.0175], ["O", "2i", 0.0813, 0.2945, 0.4528], ["O", "2i", 0.095, 0.878, 0.2243], ["O", "2i", 0.3087, 0.9293, 0.4688], ["O", "2i", 0.3464, 0.9363, 0.8832], ["O", "2i", 0.3625, 0.448, 0.1511], ["O", "2i", 0.3621, 0.436, 0.6677]], "relaxed_in": "r²SCAN+U (U = 1 eV on Np)", "starting_structure": "a guess, made by putting other elements into another crystal's structure, and relaxing or resizing it with learned potentials"}, "values": {"sites": {"Np1": {"isomer_shift_mm_per_s": -35, "quadrupole_coupling_mm_per_s": null}, "Np2": {"isomer_shift_mm_per_s": -36, "quadrupole_coupling_mm_per_s": null}}, "mean_isomer_shift_mm_per_s": -35}, "ground_state": {"method": "r²SCAN+U", "program": "dft", "energy_above_hull_meV_per_atom": 0, "magnetic_order": "ferromagnetic", "kind_of_order_is_decided_in_this_method": false}, "notes_on_the_results": {"notes": ["At Np1 the calculation gives a quadrupole coupling eQVzz of +105.34 mm/s, from Vzz = +53.8 at 60° to its shortest bond (to O) and η = 0.46, with Vzz in 10²¹ V/m².", "At Np2 the calculation gives a quadrupole coupling eQVzz of +99.22 mm/s, from Vzz = +50.7 at 56° to its shortest bond (to O) and η = 0.43, with Vzz in 10²¹ V/m².", "No quadrupole coupling is given as a value, since the f shell may be partly filled, and this calculation can't be relied on for which of its orbitals are filled.", "No hyperfine field is given, since at Np it usually comes mostly from the 5f electrons' orbital moment, which needs spin–orbit coupling.", "The remaining notes are on the crystal's structure and ground state.", "The magnetic order is undecided, since the lowest states are too close to rank with confidence.", "The gap depends on the order: in r²SCAN+U and on the same k-points, another state, with opposed spins and no net moment, has a gap that is 0.09 eV wider.", "The electrons with a U may settle in several states, and this is the lowest that a search found in this cell."]}, "run_times": {"this_property": ["r²SCAN single point, 2 runs (22 atoms, spin-polarised): 23 s (36 k-points) and 69 s (120 k-points) on 16 vCPUs (AMD EPYC).", "r²SCAN single point with electric field gradients (22 atoms, 120 k-points, spin-polarised, 800 eV cutoff): 1.9 min on 16 vCPUs (AMD EPYC).", "Together these used 55 vCPU-minutes."]}}